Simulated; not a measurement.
{"formula": "Cu2CdSnSe2S2", "space_group": "C2", "property": "infrared spectrum", "method": {"name": "r²SCAN, from the harmonic vibrations at Γ and the Born charges", "program": "dft", "known_error": "In our tests of r²SCAN on 200 measured infrared and Raman lines of 41 crystals, half of the frequencies were within 1.6% and nine in ten within 7%, soft ones worst, but no intensity was compared with a measurement."}, "notes": ["By symmetry, the optical modes are 10A + 11B, seen in both Raman and infrared spectra.", "Only a few kinds of bond are examined in naming a mode's motion, so it may also stretch others.", "The lines are at their harmonic, transverse frequencies. Stability away from Γ wasn't calculated. Intensities are areas, averaged over directions and for a mole of the formula as it's written. A relative one has the largest as 100. Brackets give the direction of the field that is absorbed. Only the main shares of the kinetic energy are given.", "The values leave out spin–orbit coupling.", "The remaining notes are on the crystal's structure and ground state.", "r²SCAN puts Cu's and Ag's filled d levels too high, so such a compound's gap is typically 0.6 to 1.1 eV too narrow, and can close."], "caution": "Some of these results are doubtful; see the notes after them.", "values": {"infrared_active_lines": 21, "strongest_line_cm-1": null}, "structure": {"cell": {"a": 12.514, "b": 5.706, "c": 5.722, "beta": 116.73}, "sites": [["Cu", "4c", 0.2497, 0, 0.7203], ["Cd", "2a", 0, 0.992, 0], ["Sn", "2b", 0, 0.5105, 0.5], ["Se", "4c", 0.143, 0.2598, 0.8858], ["S", "4c", 0.1374, 0.7453, 0.3945]], "relaxed_in": "r²SCAN", "starting_structure": "a calculated one from the Open Quantum Materials Database"}, "ground_state": {"method": "r²SCAN", "program": "dft", "energy_above_hull_meV_per_atom": 16, "magnetic_order": "none"}, "notes_on_the_results": {"notes": ["In r²SCAN the least direct gap is only 0.12 eV, under our limit of 0.3 eV, below which the response to a field may not be converged. So the spectrum's numbers are only as calculated, and none but the number of lines counts as a value.", "The second strongest line, at 227 cm⁻¹, is 91% as strong as the strongest, so a small error could make them change places.", "The Born charges, as means over directions and each element's atoms, are 1.04 for Cu, 2.38 for Cd, 2.99 for Sn, −1.75 for Se and −1.98 for S. A line's dipole needn't follow from the mean Born charges, since their principal values run from −2.44 to −1.15 for Se and from −2.84 to −1.22 for S.", "The highest longitudinal wave lies at 334 cm⁻¹."]}, "run_times": {"this_property": ["r²SCAN DFPT Γ-point phonons, permittivity and Born charges with their ground state (8 atoms, 200 k-points, 10×10×10 k-mesh for the density and further k-points of its own for the field's response): 3.1 min on 16 vCPUs (AMD EPYC)."]}}